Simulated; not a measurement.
{"formula": "Sr2HgAs2", "space_group": "Cmc2_1", "property": "refractive index and optical absorption", "method": {"name": "r²SCAN+rVV10 by independent particles, moved to HSE06's gap, without excitons, local fields, phonons or spin–orbit coupling", "program": "dft", "known_error": "In our tests on 54 crystals with direct gaps over 1.2 eV, it missed the refractive index measured below the gap by 3% on average, while Abbe numbers were about a quarter too high, and absorption near the edge was often only half the measured."}, "notes": ["If p, d or f levels of Hg form a band edge, spin–orbit coupling mixes them, which can shrink the spread between polarisations."], "caution": "Some of these results are doubtful; see the notes after them.", "values": {"refractive_index_at_long_wavelengths": 3.28, "electronic_permittivity": 10.8, "refractive_index_at_589_nm": 3.7, "refractive_index_at_589_nm_by_polarisation": {"along a": 3.86, "along b": 3.59, "along c": 3.65}, "birefringence_at_long_wavelengths": 0.183, "birefringence_at_589_nm": 0.275, "abbe_number": null, "onset_of_direct_absorption_at_1_per_μm_eV": 0.91, "onset_above_band_gap_eV": 0.21, "onset_of_direct_absorption_at_10_per_μm_eV": 1.82, "direct_absorption_at_589_nm_per_μm": 13, "efficiency_of_an_ideal_solar_cell_0.5_μm_thick_by_direct_absorption_percent": 20.4}, "structure": {"cell": {"a": 4.449, "b": 16.905, "c": 7.545}, "sites": [["Sr", "4a", 0, 0.0319, 0], ["Sr", "4a", 0, 0.2027, 0.3463], ["Hg", "4a", 0, 0.4032, 0.1594], ["As", "4a", 0, 0.1761, 0.7573], ["As", "4a", 0, 0.4346, 0.7912]], "relaxed_in": "r²SCAN+rVV10", "starting_structure": "a calculated one, made by putting other elements into a structure from the Materials Project or the Crystallography Open Database and relaxing it with the learned potential PET-OMat"}, "ground_state": {"method": "r²SCAN+rVV10", "program": "dft", "energy_above_hull_meV_per_atom": 0, "magnetic_order": "none"}, "notes_on_the_results": {"notes": ["Every transition is moved up by 0.29 eV, which makes the least direct gap 0.70 eV, as in HSE06. That is also its band gap.", "The transition across r²SCAN+rVV10's least direct gap, at Γ, is allowed: its Kane energy 2|p|²/m is 1.09 eV, as a mean over polarisations (3.3 along a, 0.00 along b and 0.00 along c).", "Some polarisation reaches 1 per μm at 0.75 eV, and at 0.94 eV all of them do, a spread of 0.19 eV. By axis, it is first reached at 0.75 eV along a, 0.91 eV along b and 0.94 eV along c.", "Up to 8 eV, the mean ε₂, smoothed by 0.1 eV, has a peak of 14 at 3.2 eV.", "Light of 589 nm lies above the direct gap, so the index there is the real part of a complex one, which we haven't tested and which can change fast with the wavelength. The mean index rises by 0.3787 from 656 to 486 nm, for an Abbe number of 7.1, which doesn't count, since the crystal absorbs at or near those wavelengths.", "Sunlight (AM1.5G) offers 60.8 mA/cm² above the band gap of 0.70 eV, of which a film 500 nm thick on a mirror, with no reflection at its front, absorbs 53.1. With only the radiative loss of a perfect absorber with that gap, a film's efficiency would be 20.4%.", "The onsets share the error of HSE06's gap. In our tests on 27 semiconductors to which it gave under 1 eV, HSE06 missed the measured gap by 0.2 eV on average.", "The remaining notes are on the crystal's structure and ground state.", "In r²SCAN+rVV10, a gap as narrow as this crystal's is often half the real one, or less."]}, "run_times": {"this_property": ["HSE06 single point (10 atoms, 48 k-points): 24 s on 16 vCPUs (Intel Xeon).", "r²SCAN+rVV10 single point with independent-particle optics (10 atoms, 144 k-points, 141 bands, k·p interpolation between the k-points): 2.8 min on 4 vCPUs (Intel Xeon).", "r²SCAN+rVV10 single point with independent-particle optics (10 atoms, 144 k-points, 1 k-point for the optics, 34 empty bands): 45 s on 4 vCPUs (AMD EPYC).", "Together these used 20 vCPU-minutes."]}}